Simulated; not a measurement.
{"formula": "SrPbCdO4", "space_group": "P2/m", "property": "electric field gradients and quadrupole couplings", "method": {"name": "r²SCAN", "program": "dft", "known_error": "In our tests on 74 crystals, 83 quadrupole couplings of various elements lay typically 10% from the measured ones, and within 25% four times in five, though small ones can be far off."}, "notes": ["The gradients are for atoms at rest. Vzz is the tensor's principal value of largest size. A coupling is the size of eQVzz/h, for the isotope's tabulated quadrupole moment Q (Stone, IAEA, INDC(NDS)-0833, 2021). A site's number counts its element's sites in the structure's order.", "Spin–orbit coupling is left out, which can move the gradients at and beside Pb. In our tests it moved some heavy elements' by next to nothing, and Bi's in Bi₂Se₃ by over half.", "We haven't compared a gradient at Pb1 and Pb2 with measurement, so the known error doesn't cover it.", "The remaining notes are on the crystal's structure and ground state.", "The gap of an oxide of Zn, Cd, In or tetravalent Sn in r²SCAN is often half the real one."], "caution": "Some of these results are doubtful; see the notes after them.", "values": {"sites": {"Sr": {"Vzz_1e21_V_per_m2": -8.01, "asymmetry": 0.74, "isotope": "87Sr", "quadrupole_coupling_size_MHz": 59.1, "highest_NQR_line_MHz": 9.39}, "Pb1": {"Vzz_1e21_V_per_m2": -28.5, "asymmetry": 0.57}, "Pb2": {"Vzz_1e21_V_per_m2": 18.6, "asymmetry": 0.51}, "Cd": {"Vzz_1e21_V_per_m2": 6.1, "asymmetry": 0.45}, "O1": {"Vzz_1e21_V_per_m2": -5.78, "asymmetry": 0.1, "Vzz_axis": "towards a neighbouring Cd", "isotope": "17O", "quadrupole_coupling_size_MHz": 3.58, "highest_NQR_line_MHz": 1.07}, "O2": {"Vzz_1e21_V_per_m2": 7.48, "asymmetry": 0.97, "Vzz_axis": "along b", "isotope": "17O", "quadrupole_coupling_size_MHz": 4.63, "highest_NQR_line_MHz": 1.23}, "O3": {"Vzz_1e21_V_per_m2": 7.56, "asymmetry": 0.07, "Vzz_axis": "towards a neighbouring Pb", "isotope": "17O", "quadrupole_coupling_size_MHz": 4.68, "highest_NQR_line_MHz": 1.4}, "O4": {"Vzz_1e21_V_per_m2": 7.21, "asymmetry": 0.19, "Vzz_axis": "towards a neighbouring Pb", "isotope": "17O", "quadrupole_coupling_size_MHz": 4.46, "highest_NQR_line_MHz": 1.33}}}, "structure": {"cell": {"a": 5.896, "b": 3.402, "c": 10.119, "beta": 91.16}, "sites": [["Sr", "2m", 0.0698, 0, 0.6869], ["Pb", "1b", 0, 0.5, 0], ["Pb", "1h", 0.5, 0.5, 0.5], ["Cd", "2m", 0.4352, 0, 0.1716], ["O", "2m", 0.234, 0, 0.9485], ["O", "2m", 0.2622, 0, 0.4631], ["O", "2n", 0.1589, 0.5, 0.189], ["O", "2n", 0.3823, 0.5, 0.7027]], "relaxed_in": "r²SCAN", "starting_structure": "a calculated one, made by putting other elements into a structure from the Materials Project or the Crystallography Open Database and relaxing it with the learned potential PET-OMat"}, "ground_state": {"method": "r²SCAN", "program": "dft", "energy_above_hull_meV_per_atom": 23, "magnetic_order": "none"}, "notes_on_the_results": {"notes": ["By Löwdin's projections, O2's p orbital along the axis of Vzz holds 1.54 electrons, and the two across it 1.72 each on average; O3's p orbital along the axis of Vzz holds 1.54 electrons, and the two across it 1.76 each on average; O4's p orbital along the axis of Vzz holds 1.56 electrons, and the two across it 1.76 each on average. These counts move charge from anions to cations, so they compare only between sites with like neighbours, and to about 0.03 electron. In our tests such counts followed large changes of a gradient, but not always those of about 10%.", "Where the asymmetry is near 1, Vzz's sign and axis say little."]}, "run_times": {"this_property": ["r²SCAN single point with electric field gradients (14 atoms, 192 k-points): 31 s on 4 vCPUs (Intel Xeon).", "r²SCAN single point (14 atoms, 192 k-points): 38 s on 4 vCPUs (Intel Xeon).", "Together these used 4.6 vCPU-minutes."]}}